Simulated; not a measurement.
{"formula": "C5H7I3N2", "space_group": "P-1", "property": "Bader charges", "method": {"name": "r²SCAN+rVV10, with Bader's analysis of the density", "program": "our DFT code", "known_error": "In our tests on over 100 crystals, our DFT code's and VASP's mean charges of an element differed by 0.01 e in the median, and by about 0.3 e at most, in perchlorates, where our DFT code's match a calculation with all the electrons."}, "notes": ["Sites are numbered by element in the order of the structure's list, and are given only where an element's atoms differ by 0.05 e or more.", "A Bader charge is not an oxidation state: in a salt it's usually smaller, and in an alloy it also counts how the atoms share the space.", "Our own script averages the atoms' charges, and gives any maximum of the density on a bond between two like atoms of a non-metal or metalloid to those atoms.", "The values leave out spin–orbit coupling.", "The remaining notes are on the crystal's structure and ground state.", "With spin–orbit coupling a gap in r²SCAN+rVV10 is usually too narrow, so it needn't be nearer the real one than the gap without."], "caution": "The crystal's structure or ground state is in some doubt; see the notes after the results.", "structure": {"cell": {"a": 8.074, "b": 8.908, "c": 9.164, "alpha": 118.05, "beta": 91.47, "gamma": 109.59}, "sites": [["C", "2i", 0.0356, 0.1025, 0.3234], ["C", "2i", 0.0488, 0.815, 0.0272], ["C", "2i", 0.1016, 0.0758, 0.7477], ["C", "2i", 0.1751, 0.1315, 0.2444], ["C", "2i", 0.1844, 0.9856, 0.0945], ["H", "2i", 0.0278, 0.2135, 0.4399], ["H", "2i", 0.0414, 0.6936, 0.9118], ["H", "2i", 0.1876, 0.3417, 0.9477], ["H", "2i", 0.2796, 0.2693, 0.2993], ["H", "2i", 0.2552, 0.0145, 0.5732], ["H", "2i", 0.2952, 1.0059, 0.0326], ["H", "2i", 0.3372, 0.246, 0.7324], ["N", "2i", 0.0901, 0.2115, 0.8954], ["N", "2i", 0.2399, 0.1169, 0.6778], ["I", "2i", 0.2481, 0.6966, 0.3137], ["I", "2i", 0.3141, 0.6576, 0.6071], ["I", "2i", 0.4103, 0.6265, 0.9021]], "relaxed_in": "r²SCAN+rVV10", "starting_structure": "a measured one from the Crystallography Open Database"}, "values": {"mean_charges_e": {"C": 0.31, "H": 0.26, "N": -1.32, "I": -0.25}, "charges_of_unlike_sites_e": {"C1": 0.01, "C2": 0.42, "C3": 1.1, "C4": -0.02, "C5": 0.04, "H1": 0.1, "H2": 0.13, "H3": 0.47, "H4": 0.1, "H5": 0.47, "H6": 0.1, "H7": 0.47, "I1": -0.35, "I2": -0.01, "I3": -0.38}, "mean_basin_volumes_Å3": {"C": 10.4, "H": 5.1, "N": 15.7, "I": 48.9}}, "ground_state": {"method": "r²SCAN+rVV10", "program": "our DFT code", "energy_above_hull_meV_per_atom": 168, "magnetic_order": "none"}, "notes_on_the_results": {"notes": ["The remaining notes are on the crystal's structure and ground state.", "In our tests on crystals of molecules, so narrow a gap in r²SCAN+rVV10 was typically 25 to 40% narrower than HSE06's, which may itself be too narrow."]}, "run_times": {"this_property": ["Our DFT code, r²SCAN+rVV10 single point with Bader charges (34 atoms, 80 k-points): 27 s on 16 vCPUs (AMD EPYC)."]}}